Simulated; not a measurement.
{"formula": "LaHBr2", "space_group": "P6_3/mmc", "property": "spin–orbit splittings at the band edges", "method": {"name": "r²SCAN with spin–orbit coupling", "program": "dft", "known_error": "In our tests on 11 semiconductors with no atom heavier than tellurium, r²SCAN's split-off energies were typically 5% under the measured ones (in Carrier and Wei, arXiv:cond-mat/0403409), while its gaps are usually too narrow, and its spin splittings have had only one test against measurement (Sakano et al., arXiv:1205.3005)."}, "notes": ["The bands, and so the gap, were made self-consistent with spin–orbit coupling, with no atom moved.", "The crystal has an inversion, which with time reversal keeps every level twofold, so no band's spins are split.", "The remaining notes are on the crystal's structure and ground state.", "The gap of a halide in r²SCAN+rVV10 is typically 25 to 35% too narrow, by our tests."], "structure": {"cell": {"a": 4.096, "c": 13.96}, "sites": [["La", "2b", 0, 0, 0.25], ["H", "2c", "1/3", "2/3", 0.25], ["Br", "4f", "1/3", "2/3", 0.6103]], "relaxed_in": "r²SCAN+rVV10", "starting_structure": "a calculated one from the Materials Project"}, "values": {"r²SCAN_gap_without_the_coupling_eV": 4.21, "r²SCAN_gap_with_the_coupling_eV": 4.19, "valence_top_at": "Γ", "conduction_bottom_at": "Γ", "valence_spin_splitting_meV": 0, "valence_spin_splitting_coefficient_α_eV_Å": 0, "conduction_spin_splitting_meV": 0, "conduction_spin_splitting_coefficient_α_eV_Å": 0}, "ground_state": {"method": "r²SCAN+rVV10", "program": "dft", "energy_above_hull_meV_per_atom": 0, "magnetic_order": "none"}, "notes_on_the_results": {"notes": ["Without the coupling, neither edge is a threefold level that lies clear of the other bands, so no split-off energy is given."]}, "run_times": {"this_property": ["r²SCAN single point, 2 runs (8 atoms): 8 s (72 k-points) and 9 s (243 k-points) on 4 vCPUs (AMD EPYC).", "r²SCAN single point with band energies, 2 runs (8 atoms, 72 k-points): 7 s (bands at 3 k-points) and 11 s (bands at 46 k-points) on 4 vCPUs (AMD EPYC).", "r²SCAN+SOC single point with band energies (8 atoms, 72 k-points, with a search for the band edges over many further k-points): 8 s on 16 vCPUs (AMD EPYC).", "Together these used 4.5 vCPU-minutes."]}}